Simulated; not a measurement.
{"formula": "TaRhGe", "space_group": "P-6m2", "property": "plasma frequency and Fermi velocity", "method": {"name": "r²SCAN", "program": "The DFT code and BoltzTraP2 26.3.1", "known_error": "In our tests on 28 metals, its plasma frequencies missed the measured ones by 13% in the median and were mostly too high, most of all in the magnets Fe and FeSn, at 1.7 and 2.6 times the measured."}, "notes": ["BoltzTraP2 interpolated the bands from 2093 irreducible k-points. The sums over the Fermi surface are at 300 K, without spin–orbit coupling. The plasma frequency is Drude's, unscreened. All electrons are taken to have one mean free path λ, which isn't calculated. Correlations that make electrons heavier are left out."], "caution": "The crystal's structure or ground state is in some doubt; see the notes after the results.", "structure": {"cell": {"a": 4.286, "c": 2.861}, "sites": [["Ta", "1a", 0, 0, 0], ["Rh", "1d", "1/3", "2/3", 0.5], ["Ge", "1f", "2/3", "1/3", 0.5]], "relaxed_in": "r²SCAN", "starting_structure": "a calculated one from the Alexandria database"}, "values": {"plasma_frequency_eV": 3.0, "rms_fermi_velocity_1e5_m_per_s": 5.27, "resistivity_times_mean_free_path_1e-16_ohm_m2": 30.0, "lowest_plasma_frequency_eV": 2.53, "highest_plasma_frequency_eV": 3.21, "resistivity_times_mean_free_path_along_best_axis_1e-16_ohm_m2": 27.4, "resistivity_times_mean_free_path_along_worst_axis_1e-16_ohm_m2": 37.2}, "ground_state": {"method": "r²SCAN", "program": "dft", "energy_above_hull_meV_per_atom": 86, "magnetic_order": "none"}, "notes_on_the_results": {"notes": ["The plasma frequency is 3.21 eV in the ab plane and 2.53 along c, with a root mean square of 3.00. On their own k-mesh, these sums have 0.19 states per eV and atom at the Fermi level.", "The resistivity times λ is 27.4 × 10⁻¹⁶ Ω m² in the ab plane and 37.2 along c, with a harmonic mean of 30.0.", "The remaining notes are on the crystal's structure and ground state.", "The crystal lies 86 meV per atom above another structure of this formula, one built by analogy with a form of TaRhSn, in space group F-43m.", "Another structure of this formula, one from the Materials Project in space group Pnma, lies 59 meV per atom below the crystal."]}, "run_times": {"this_property": ["r²SCAN single point with band energies, 6 runs (3 atoms, 1,134 k-points): from 11 s (bands at 144 k-points) to 15 s (bands at 320 k-points) on 4 vCPUs (Intel Xeon), summing to 79 s.", "r²SCAN single point with band energies (3 atoms, 1,134 k-points, bands at 2,093 k-points): 17 s on 16 vCPUs (Intel Xeon).", "BoltzTraP2, band interpolation and Boltzmann transport, 4 runs (3 atoms, 4 bands): from 6 s (144 irreducible k-points) to 35 s (2,093 irreducible k-points) on 4 vCPUs (AMD EPYC), summing to 57 s.", "Together these used 14 vCPU-minutes."]}}